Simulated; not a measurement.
{"guest": "P", "face": "W(100)", "about": "P in place of W, from the face inwards. That bears on whether it gathers at the face of a growing film of W, or is buried in it.", "method": "Plane-wave PAW DFT in VASP 6.6.1, with its usual datasets at 450 eV. rev-vdW-DF2 made the structures, from the proposals of the learned potential PET-MAD. RPBE, BEEF-vdW and r²SCAN+rVV10 are single points on those, with all lengths scaled to each one's own lattice. The face is an ideal one, in a small cell with no other defect, and energies are electronic unless they say otherwise. The slab is W56, 9.4 Å thick with its lowest 16 atoms held, in a cell of 0.81 nm² by 23 Å. Its k-mesh is 3×3 for structures and 4×4 shifted for energies, which are extrapolated from a Gaussian smearing of 0.2 eV, and have a dipole correction. The slab's runs have no spin, and each state was tested for a magnet from one start in rev-vdW-DF2. Against rev-vdW-DF2's, lengths are +0.8% in RPBE, +0.5% in BEEF-vdW, -0.1% in r²SCAN+rVV10. The guest is counted from PH3 less 3/2 H2, in the gas, and the atom that it replaces from solid W.", "search": "One W atom was replaced in each of 4 of its planes. At each site, PET-MAD relaxed 32 starts up to 1.5 Å off the site, and DFT the lowest one or two that stayed within 2.4 Å of it and left the other atoms on theirs. Any structure in which whole planes of the film had slid was set aside, even if lower, since these values are for the unfaulted film. The guest may be lower between the atoms, on top of the face, or where a neighbour has filled the site, none of which is sought here, and nor is any barrier.", "known_errors": ["Our check against measurements, mostly quoted ones, had only lone atoms in pure metals, with no halogen and only two on a lattice site. It added the interstitials' zero-point energies. For the deepest H's energy against the enthalpy of solution in the bulk, in 14 cases (H), rev-vdW-DF2 was off by a mean 0.11 eV (24% of their mean size), and by 21% in the changes between them, which met our mark. The first figure is 42% in RPBE, 52% in BEEF-vdW and 23% in r²SCAN+rVV10. For the face's state against the deepest, beside the enthalpy of segregation, in 15 cases (C, S, Si and H), rev-vdW-DF2 was off by a mean 0.29 eV (23% of their mean size), and by 56% in the changes between them, which missed our mark. The first figure is 25% in RPBE, 25% in BEEF-vdW and 30% in r²SCAN+rVV10. Those on a lattice site were off by 0.70 eV (50%) and 0.75 eV (79%), against measurements that we had marked beforehand as weak.", "In random samples, the differences between a case's states and tops moved by a mean 0.01 eV (1% of their mean size) and at most 0.10 eV, in 174 cases, with two more k-points each way in rev-vdW-DF2. Lone atoms' formation energies then moved by a mean 0.01 eV (1% of their mean size) and at most 0.14 eV, in 171 cases. The Bader charges' grid wasn't tested.", "Our DFT code, a second code with its own datasets, differed on the energies between states and tops by a mean 0.02 eV (1% of their mean size) and at most 0.14 eV, in 122 cases, and in r²SCAN+rVV10 by a mean 0.02 eV (1% of their mean size) and at most 0.15 eV, in 122 cases. It didn't repeat the formation energies.", "On lattice sites, a larger slab moved those differences in rev-vdW-DF2 by a mean 0.11 eV (13% of their mean size) and at most 0.53 eV, in 18 cases, and the formation energies by a mean 0.09 eV (5% of their mean size) and at most 0.59 eV, in 20 cases.", "Between the atoms, a larger slab moved those differences in rev-vdW-DF2 by a mean 0.08 eV (4% of their mean size) and at most 0.37 eV, in 9 cases, and the formation energies by a mean 0.05 eV (4% of their mean size) and at most 0.20 eV, in 9 cases.", "With three times the starts, on the same potential, 1 of 119 states and 1 of 15 tops were new or over 0.05 eV lower."], "sites": [{"site_under_the_outermost_atoms_Å": 0.0, "the_guest_lies": "in the site", "formation_energy_eV": {"rev-vdW-DF2": -2.24, "RPBE": -1.73, "BEEF-vdW": -2.08, "r²SCAN+rVV10": -2.22, "range": "0.51 eV, 25% of their mean size", "signs": "agree"}, "energy_over_that_at_4.6_Å_eV": {"rev-vdW-DF2": -3.65, "RPBE": -3.7, "BEEF-vdW": -3.77, "r²SCAN+rVV10": -4.04, "range": "0.39 eV, 10% of their mean size", "signs": "agree"}, "in_rev-vdW-DF2": {"move_off_the_site_Å": 0.36, "height_over_the_clean_face's_outermost_atoms_Å": -0.28, "nearest_neighbours_Å": {"W": [2.53, 2.55, 2.55, 2.55, 2.76]}, "bader_charge_e": -0.84, "largest_move_of_a_film_atom_Å": 0.32, "it_and_its_neighbours_Å": "P 0.00 0.00 -0.28; W 2.25 0.00 -1.44; W -2.27 0.00 -1.44; W 0.01 2.27 -1.43; W 0.01 -2.27 -1.43; W 0.00 0.00 -3.04"}}, {"site_under_the_outermost_atoms_Å": 1.5, "the_guest_lies": "in the site", "formation_energy_eV": {"rev-vdW-DF2": 0.2, "RPBE": 0.69, "BEEF-vdW": 0.43, "r²SCAN+rVV10": 0.43, "range": "0.49 eV, 112% of their mean size", "signs": "agree"}, "energy_over_that_at_4.6_Å_eV": {"rev-vdW-DF2": -1.2, "RPBE": -1.29, "BEEF-vdW": -1.26, "r²SCAN+rVV10": -1.38, "range": "0.18 eV, 14% of their mean size", "signs": "agree"}, "in_rev-vdW-DF2": {"move_off_the_site_Å": 0.69, "height_over_the_clean_face's_outermost_atoms_Å": -1.09, "nearest_neighbours_Å": {"W": [2.36, 2.46, 2.51, 2.66, 2.66, 2.77, 2.77]}, "bader_charge_e": -0.85, "largest_move_of_a_film_atom_Å": 0.51, "it_and_its_neighbours_Å": "P 0.00 0.00 -1.09; W 2.25 0.00 -0.36; W -2.12 0.00 0.15; W -1.61 0.00 -3.01; W 0.80 -2.31 -0.05; W 0.80 2.32 -0.05; W -1.59 -2.24 -1.43; W -1.59 2.24 -1.43"}}, {"site_under_the_outermost_atoms_Å": 3.1, "the_guest_lies": "in the site", "formation_energy_eV": {"rev-vdW-DF2": 0.79, "RPBE": 1.37, "BEEF-vdW": 1.09, "r²SCAN+rVV10": 1.21, "range": "0.58 eV, 52% of their mean size", "signs": "agree"}, "energy_over_that_at_4.6_Å_eV": {"rev-vdW-DF2": -0.61, "RPBE": -0.6, "BEEF-vdW": -0.6, "r²SCAN+rVV10": -0.61, "range": "0.01 eV, 2% of their mean size", "signs": "agree"}, "in_rev-vdW-DF2": {"move_off_the_site_Å": 0.26, "height_over_the_clean_face's_outermost_atoms_Å": -3.33, "nearest_neighbours_Å": {"W": [2.59, 2.6, 2.6, 2.61, 2.8, 2.87, 2.87, 2.92, 3.0]}, "bader_charge_e": -0.77, "largest_move_of_a_film_atom_Å": 0.08, "it_and_its_neighbours_Å": "P 0.00 0.00 -3.33; W -2.22 0.00 -4.66; W 0.03 2.24 -4.65; W 0.03 -2.24 -4.65; W 2.26 0.00 -4.63; W -2.13 0.00 -1.52; W 0.01 2.21 -1.50; W 0.01 -2.22 -1.50; W 0.02 0.00 -6.24; W 2.35 0.00 -1.47"}}, {"site_under_the_outermost_atoms_Å": 4.6, "the_guest_lies": "in the site", "formation_energy_eV": {"rev-vdW-DF2": 1.41, "RPBE": 1.98, "BEEF-vdW": 1.69, "r²SCAN+rVV10": 1.82, "range": "0.57 eV, 33% of their mean size", "signs": "agree"}, "in_rev-vdW-DF2": {"move_off_the_site_Å": 0.02, "height_over_the_clean_face's_outermost_atoms_Å": -4.62, "nearest_neighbours_Å": {"W": [2.68, 2.71, 2.71, 2.73, 2.75, 2.75, 2.75, 2.76, 3.13, 3.18, 3.18, 3.18, 3.19, 3.19]}, "bader_charge_e": -0.78, "largest_move_of_a_film_atom_Å": 0.04, "it_and_its_neighbours_Å": "P 0.00 0.00 -4.62; W 2.20 0.00 -3.10; W 0.02 2.24 -3.10; W 0.02 -2.24 -3.10; W -2.26 0.00 -3.09; W 0.00 2.23 -6.23; W 2.23 0.00 -6.23; W 0.00 -2.24 -6.23; W -2.24 0.00 -6.23; W -0.04 0.00 -1.50; W -2.25 2.25 -4.66; W -2.25 -2.25 -4.66; W 0.00 0.00 -7.81; W 2.25 2.26 -4.66; W 2.25 -2.26 -4.66"}}], "doubts": ["Some of these results are doubtful; see the notes after them."], "notes_on_the_results": {"doubts": ["The state at 0.0 Å isn't the lowest that was found. A structure with the guest over 2.4 Å from the site lies 0.67 eV lower, in rev-vdW-DF2 on the structures' mesh, and such structures weren't sought for themselves."]}, "run_times": ["rev-vdW-DF2 single points on a crystal at several volumes in VASP (1 atoms): 403 s on 16 vCPUs (AMD EPYC).", "RPBE single points on a crystal at several volumes in VASP (1 atoms): 21 s on 16 vCPUs (AMD EPYC).", "BEEF-vdW single points on a crystal at several volumes in VASP (1 atoms): 228 s on 16 vCPUs (Intel Xeon).", "r²SCAN+rVV10 single points on a crystal at several volumes in VASP (1 atoms): 94 s on 16 vCPUs (AMD EPYC).", "a search with the learned potential PET-MAD, 5 runs (56 atoms): 48 to 100 s each on 16 vCPUs (AMD EPYC).", "rev-vdW-DF2 relaxation of a slab in VASP, with the learned potential PET-MAD choosing the steps, 8 runs (56 atoms): 881 to 2,569 s each on 16 vCPUs (AMD EPYC, Intel Xeon).", "rev-vdW-DF2 single point on a slab in VASP, with Bader's charges by critic2, 5 runs (56 atoms): 661 to 825 s each on 16 vCPUs (AMD EPYC, Intel Xeon).", "RPBE, BEEF-vdW and r²SCAN+rVV10 single points on a slab in VASP, 5 runs (56 atoms): 3,010 to 7,285 s each on 16 vCPUs (AMD EPYC).", "rev-vdW-DF2 test for spin in VASP, 5 runs (56 atoms): 1,385 to 3,195 s each on 16 vCPUs (AMD EPYC, Intel Xeon).", "rev-vdW-DF2 relaxation of a molecule, and its single points in four functionals, in VASP, 2 runs (2 to 4 atoms): 132 to 197 s each on 16 vCPUs (AMD EPYC)."]}